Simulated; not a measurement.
{"formula": "Ni2NbSn", "space_group": "Fm-3m", "property": "sound speeds, the Debye temperature, and rough estimates of the thermal conductivity", "method": {"name": "Christoffel's equation for sound, starting from the crystal as relaxed in r²SCAN", "program": "VASP 6.6.1", "run_in": "r²SCAN", "by_quantity": ["Debye temperature, longitudinal speed of sound, transverse speed of sound: r²SCAN, from the elastic constants"], "in_general": "The elastic constants, from strained cells in the ground state's own method, give the speeds and the Debye temperature. Cahill's model gives the conductivity of a glass, and Slack's formula a rough one for the crystal, with no scattering calculated and the anharmonicity guessed from Poisson's ratio. In our test on 51 measured crystals, with r²SCAN's elastic constants, Slack's was typically off by a factor of 2.6, either way. The ground state's own program gives the stresses. Our own scripts fit the elastic constants to them, and apply the published formulas."}, "values": {"longitudinal_sound_speed_of_a_polycrystal_in_km/s": 5.17, "shear_sound_speed_of_a_polycrystal_in_km/s": 2.22, "Debye_mean_of_the_sound_speeds_in_km/s": 2.44, "highest_sound_speed_in_any_direction_in_km/s": 5.66, "lowest_sound_speed_in_any_direction_in_km/s": 1.42, "acoustic_impedance_of_a_polycrystal_in_MRayl": 48.6, "Debye_temperature_from_the_elastic_constants_in_K": 298, "least_lattice_thermal_conductivity_at_300_K_by_Cahill's_model_in_W/(m_K)": 0.81, "lattice_thermal_conductivity_at_300_K_by_Slack's_formula_in_W/(m_K)": null}, "structure": {"cell": {"a": 6.15}, "sites": [["Ni", "8c", 0.25, 0.25, 0.25], ["Nb", "4a", 0, 0, 0], ["Sn", "4b", 0.5, 0.5, 0.5]], "relaxed_in": "r²SCAN", "starting_structure": "a measured one from the Crystallography Open Database"}, "notes_on_the_results": {"notes": ["Sound, from the elastic constants by VASP's r²SCAN: in a polycrystal 5.17 km/s lengthwise and 2.22 in shear, from a bulk modulus of 189 GPa, a shear modulus of 46.5 GPa and a density of 9.40 g/cm³. Its acoustic impedance is 48.6 MRayl.", "The three waves' speeds in km/s are 4.78, 2.98 and 2.98 along a. Over all directions they range from 1.42 to 5.66.", "Debye temperature: 298 K, from a mean speed of 2.44 km/s, which is over the single crystal's directions and weights the slowest waves most.", "Cahill's model gives 0.81 W/(m K) at 300 K for the conductivity that its lattice would have as a glass, which is roughly the least that it could have.", "In r²SCAN it is a metal, whose electrons carry and scatter heat, so Slack's estimate is left out."]}, "run_times": {"this_calculation": ["The learned potential PET-OMat, finite-difference Hessian to precondition DFT's relaxation, 2 runs (4 atoms): 13 to 15 s each on 4 vCPUs (AMD EPYC).", "VASP, r²SCAN relaxation in a fixed cell for the elastic constants, 2 runs (4 atoms, 17×17×17 k-mesh): 10 min (1 step) and 24 min (3 steps) on 16 vCPUs.", "Together these used 9.1 vCPU-hours."]}}